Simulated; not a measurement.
{"formula": "BiNpCl6", "space_group": "R-3", "property": "relaxed structure and formation energy", "method": {"name": "r²SCAN+rVV10", "program": "dft", "known_error": "On compounds of Pa to Cm in our tests, with or without rVV10, it missed over 50 measured formation enthalpies by 0.07 to 0.08 eV per atom and 147 volumes by 2.2% on average."}, "notes": ["A learned potential took the relaxation's first steps, and DFT finished it. No distortion of lower symmetry was looked for, except any that an order of spins or orbitals brings, so the crystal may be unstable against one.", "The values with spin–orbit coupling rest on a further run, with no atom moved and the spins started along c. All the others leave it out. With Pa to Cm we haven't tested the coupling's effect on the formation energy against measurement, and it can differ much between functionals and between programs.", "The hull is built from a list of measured and predicted phases of these elements, in the same method. Most of those were relaxed by a learned potential and then loosely by DFT, which in a few left the potential's cell as it was.", "In our tests the cohesive energies of Th to Cm missed by up to 1 eV per atom.", "Without spin–orbit coupling, which lowers free atoms of Tl, Pb, Bi and Po, the cohesive energy is too high.", "The formation energy is relative to rhombohedral Bi, α-Np and Cl₂ molecules.", "Our list of phases has no other structure of this formula, so none was compared.", "A partly filled 5f shell has several states in r²SCAN, and a calculation can end in one that is up to 0.1 eV per atom above the lowest, with another gap and another ranking of the magnetic orders.", "The moments on neptunium are the spins alone, without the orbital moment, which opposes the spin and is usually as large or larger. The real moments on neptunium, and their order, may be quite different, or they may vanish.", "Neptunium has no stable isotope, so this crystal is radioactive.", "With spin–orbit coupling a gap in r²SCAN+rVV10 is usually too narrow, so it needn't be nearer the real one than the gap without.", "r²SCAN+rVV10 can choose the wrong magnetic order, or give one to a crystal that really has none."], "caution": "Some of these results are doubtful; see the notes after them.", "structure": {"cell": {"a": 6.54, "c": 19.001}, "sites": [["Bi", "3a", 0, 0, 0], ["Np", "3b", 0, 0, 0.5], ["Cl", "18f", 0.0005, 0.3206, 0.2513]], "relaxed_in": "r²SCAN+rVV10", "before_relaxation": {"source": "a calculated one from the Alexandria database", "space_group": "R-3", "cell": {"a": 6.794, "c": 19.136}, "sites": [["Bi", "3a", 0, 0, 0], ["Np", "3b", 0, 0, 0.5], ["Cl", "18f", 0.0034, 0.3447, 0.2504]]}}, "values": {"formation_energy_eV_per_atom": -1.806, "energy_above_hull_meV_per_atom": 76, "cohesive_energy_eV_per_atom": 3.72, "band_gap_eV": 1.77, "gap_is_direct": false, "least_direct_gap_eV": 1.85, "density_g_per_cm3": 4.66, "volume_Å3_per_atom": 29.32, "magnetic_order": "ferromagnetic", "kind_of_order_is_decided_in_this_method": false, "net_moment_μB_per_formula_unit": 4.0, "formation_energy_with_spin_orbit_eV_per_atom": -1.724, "band_gap_with_spin_orbit_eV": 0.74, "dimensions_of_bonding": 3, "is_polar": false, "nearest_neighbours_Å": {"Bi–Cl": 2.72, "Np–Cl": 2.74}, "neighbours": {"Bi": "6 Cl at 2.72 Å [BiCl₆ octahedron]", "Np": "6 Cl at 2.74 Å [NpCl₆ octahedron]", "Cl": "1 Bi at 2.72 Å and 1 Np at 2.74 Å"}, "lowest_mixture_of_other_formulas": [{"formula": "BiCl3", "space_group": "Cmc2_1", "share_of_atoms": 0.5, "formation_energy_eV_per_atom": -1.23, "structure_is_from": "our own calculations"}, {"formula": "NpCl3", "space_group": "P6_3/m", "share_of_atoms": 0.5, "formation_energy_eV_per_atom": -2.533, "structure_is_from": "the Materials Project"}], "energy_above_that_mixture_meV_per_atom": 76}, "notes_on_the_results": {"notes": ["The lowest orders that were compared lie within 1 meV per magnetic atom of each other, so in this method the crystal would order only below about 10 K, if at all, unless other pairs of spins couple more strongly.", "Through its 6 Cl, Bi shares corners with 6 Np. Through its 6 Cl, Np shares corners with 6 Bi.", "The magnetic order is undecided, since the lowest states are too close to rank with confidence.", "The gap depends on the order: in r²SCAN+rVV10 and on the same k-points, another state, with opposed spins and no net moment, has a gap that is 0.10 eV wider.", "The band gap is indirect, from the zone-boundary point k = (0, 0, 1.5) to a point near k = (0.37, −0.17, 0.82). Both edges of the gap belong to the majority spin. The least direct gap within one spin lies at the zone-boundary point k = (0, 0, 1.5). r²SCAN puts the filled 5f levels of neptunium too high and the empty ones too low, so the real gap may be much wider than r²SCAN's, as it was by 1.5 to 2 eV in our tests of three dioxides. Here k is in the reciprocal axes of the conventional cell."]}, "run_times": {"relaxation_and_ground_state": ["The learned potential PET-OMat, first guess at the structure, which DFT may not use (8 atoms): 5 s on 4 vCPUs (AMD EPYC).", "r²SCAN+rVV10 single point, 4 runs (spin-polarised): from 15 s (8 atoms, 4×4×4 k-mesh, light settings) to 41 s (8 atoms, 50 k-points) on 4 vCPUs, summing to 96 s.", "r²SCAN+rVV10 single point, 5 runs (spin-polarised): from 17 s (16 atoms, 32 k-points, light settings) to 71 s (16 atoms, 100 k-points) on 16 vCPUs (Intel Xeon), summing to 2.8 min.", "r²SCAN+rVV10 relaxation (8 atoms, 50 k-points, spin-polarised, 8 steps): 60 s on 16 vCPUs (Intel Xeon).", "r²SCAN+rVV10 single point with band energies, 3 runs (8 atoms, 200 k-points, spin-polarised): from 20 s (bands at 15 k-points) to 49 s (bands at 26 k-points) on 16 vCPUs (Intel Xeon), summing to 93 s.", "r²SCAN+rVV10 single point with band energies (8 atoms, 25 k-points, bands at 16 k-points, spin-polarised): 53 s on 4 vCPUs (Intel Xeon).", "r²SCAN+rVV10+SOC single point with band energies, 2 runs (8 atoms, 25 k-points): 35 s (bands at 16 k-points) and 89 s (with a search for the band edges over many further k-points) on 16 vCPUs (Intel Xeon).", "Together these used 2.1 vCPU-hours."]}}